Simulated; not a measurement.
{"formula": "Cr7Se8", "space_group": "C2/m", "property": "relaxed structure and formation energy", "method": {"name": "r²SCAN", "program": "dft", "known_error": "On magnetic metals in our tests, it missed measured formation enthalpies by 0.08 eV per atom and volumes by 2% on average. Its competing phases and elements may have used one too. Put on one zero, their energies agreed within 0.13 meV per atom in nine of ten, but about one magnetic run in fifty ended in another state."}, "notes": ["A learned potential took the relaxation's first steps, and DFT finished it. No distortion of lower symmetry was looked for, except any that an order of spins or orbitals brings, so the crystal may be unstable against one.", "The hull is built from a list of measured and predicted phases of these elements, in the same method. Most of those were relaxed by a learned potential and then loosely by DFT, which in a few left the potential's cell as it was.", "In our tests the cohesive energies of 22 transition metals missed by 0.4 eV per atom on average, and a compound carries its elements' errors in proportion.", "The states at the Fermi level are averaged over about 0.1 eV.", "A label such as Cr1 counts that element's sites, in the structure's order.", "The formation energy is relative to antiferromagnetic bcc Cr and trigonal Se.", "Our list of phases has no other structure of this formula, so none was compared.", "Without a U, r²SCAN can turn an insulating sulfide or selenide with moments into a metal, as r²SCAN did GaV₄S₈ in our tests, though most such metals had no gap in HSE06 either.", "r²SCAN can give a metal moments that are too large, or that the real one lacks, and can choose the wrong order.", "r²SCAN's large moments on Cr made several metals' volumes over 5% too large in our tests.", "r²SCAN puts the magnetic metals Cr, Fe and Co too low in energy beside many of their compounds, so this crystal's energy above the hull may be too high."], "caution": "Some of these results are doubtful; see the notes after them.", "structure": {"cell": {"a": 12.222, "b": 7.474, "c": 8.829, "beta": 133.06}, "sites": [["Cr", "2a", 0, 0, 0], ["Cr", "4f", 0.25, 0.25, 0.5], ["Cr", "4h", 0, 0.2678, 0.5], ["Cr", "4i", 0.2647, 0, 0.0073], ["Se", "4i", 0.0349, 0, 0.3317], ["Se", "4i", 0.4522, 0, 0.6666], ["Se", "8j", 0.2162, 0.2428, 0.1693]], "relaxed_in": "r²SCAN", "before_relaxation": {"source": "a measured one from the Crystallography Open Database", "space_group": "C2/m", "cell": {"a": 11.979, "b": 7.374, "c": 8.621, "beta": 132.75}, "sites": [["Cr", "2a", 0, 0, 0], ["Cr", "4f", 0.25, 0.25, 0.5], ["Cr", "4h", 0, 0.256, 0.5], ["Cr", "4i", 0.274, 0, 0.012], ["Se", "4i", 0.043, 0, 0.338], ["Se", "4i", 0.449, 0, 0.654], ["Se", "8j", 0.209, 0.24, 0.156]]}}, "values": {"formation_energy_eV_per_atom": -0.762, "energy_above_hull_meV_per_atom": 9, "cohesive_energy_eV_per_atom": 3.74, "band_gap_eV": 0.0, "states_at_fermi_level_per_eV_per_atom": 0.36, "unenhanced_sommerfeld_coefficient_mJ_per_K2_per_mol_of_atoms": 0.86, "density_g_per_cm3": 5.61, "volume_Å3_per_atom": 19.64, "magnetic_order": "ferromagnetic", "kind_of_order_is_decided_in_this_method": true, "net_moment_μB_per_formula_unit": 26.0, "dimensions_of_bonding": 3, "is_polar": false, "nearest_neighbours_Å": {"Cr–Se": 2.58}, "neighbours": {"Cr1": "6 Se (2 at 2.66 and 4 at 2.67 Å) [CrSe₆ octahedron, angles 86 to 94°]", "Cr2": "6 Se (2 at 2.61, 2 at 2.66 and 2 at 2.70 Å) and 2 Cr at 3.06 Å [CrSe₆ octahedron]", "Cr3": "6 Se (4 at 2.59 and 2 at 2.69 Å) and 2 Cr at 3.06 Å [CrSe₆ octahedron, angles 84 to 96°]", "Cr4": "6 Se (3 at 2.58, 2 at 2.62 and 1 at 2.72 Å) [CrSe₆ octahedron, angles 87 to 96°]", "Se1": "6 Cr at 2.66 to 2.72 Å", "Se2": "5 Cr (1 at 2.58, 2 at 2.59 and 2 at 2.61 Å)", "Se3": "5 Cr at 2.58 to 2.67 Å"}, "lowest_mixture_of_other_formulas": [{"formula": "Cr3Se4", "space_group": "C2/m", "share_of_atoms": 0.933, "formation_energy_eV_per_atom": -0.826, "structure_is_from": "the Materials Project"}, {"formula": "Cr", "share_of_atoms": 0.067}], "energy_above_that_mixture_meV_per_atom": 9}, "measured": ["Measured at an unlisted temperature: a = 11.979 Å, b = 7.374 Å, c = 8.621 Å and β = 132.75° (Comptes Rendus Hebdomadaires des Seances de l'Academie des Sciences 253, 145, 1961; COD 1008922). The relaxed volume is 5.4% larger. In the measured cell, the relaxed fractional coordinates put every atom within 0.09 Å of its measured place.", "Measured: density 5.91 g/cm³ (monoclinic, X-ray density, X-ray diffraction).", "Measured: volume 18.64 Å³/atom (diffraction)."], "notes_on_the_results": {"notes": ["Its volume ends 5% larger than in the measured structure from which it began, which is beyond the usual error.", "The relaxed crystal is itself among the listed phases, one from the Materials Project, and the Materials Project or the COD lists a sample in its space group."]}, "run_times": {"relaxation_and_ground_state": ["r²SCAN single point (15 atoms, 32 k-points, spin-polarised): 24 s on 4 vCPUs (AMD EPYC).", "r²SCAN single point, 24 runs (spin-polarised): from 11 s (15 atoms, 180 k-points, light settings) to 1.7 min (30 atoms, 96 k-points, light settings) on 16 vCPUs, summing to 13 min.", "r²SCAN relaxation, 4 runs (15 atoms, spin-polarised): from 30 s (135 k-points, 5 steps) to 86 s (135 k-points, 8 steps) on 16 vCPUs (AMD EPYC), summing to 3.1 min.", "r²SCAN single point with band energies, 2 runs (15 atoms, 7×7×7 k-mesh, spin-polarised): 37 s (bands at 5 k-points) and 62 s (bands at 239 k-points) on 16 vCPUs (AMD EPYC).", "Together these used 4.6 vCPU-hours."]}}